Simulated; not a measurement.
{"formula": "C4H7N2O3PZn", "space_group": "P2_12_12_1", "property": "band gap", "method": {"name": "HSE06, without phonons or spin–orbit coupling, but for the values that name the coupling", "program": "dft"}, "notes": ["HSE06's band edges were sought on its k-mesh, at points where the ground state's bands lie at or near their edges, and where its own levels pointed to a narrower gap. So a place that symmetry doesn't fix is usually taken from those bands, and is only rough.", "Coordinates of k are in the reciprocal axes of the conventional cell."], "values": {"band_gap_eV": 6.04, "gap_type": "direct", "valence_top_at": "near k = (0.42, 0, 0)", "conduction_bottom_at": "near k = (0.42, 0, 0)", "least_direct_gap_eV": 6.04, "band_gap_with_spin_orbit_eV": 6.04}, "structure": {"cell": {"a": 5.16, "b": 9.601, "c": 14.246}, "sites": [["Zn", "4a", 0.0404, 0.1113, 0.0781], ["C", "4a", 0.0056, 0.8148, 0.147], ["C", "4a", 0.0435, 0.5602, 0.1783], ["C", "4a", 0.1346, 0.1462, 0.5734], ["C", "4a", 0.1396, 0.285, 0.5946], ["P", "4a", 0.0361, 0.2283, 0.8694], ["O", "4a", 0.0919, 0.1176, 0.9435], ["O", "4a", 0.1834, 0.3645, 0.8849], ["O", "4a", 0.252, 0.7557, 0.6466], ["N", "4a", 0.131, 0.6928, 0.1411], ["N", "4a", 0.1425, 0.9152, 0.1064], ["H", "4a", -0.013, 0.0852, 0.5392], ["H", "4a", 0.0193, 0.4846, 0.122], ["H", "4a", 0.007, 0.3696, 0.5811], ["H", "4a", 0.1399, 0.0765, 0.2856], ["H", "4a", 0.1246, 0.1688, 0.7849], ["H", "4a", 0.1791, 0.326, 0.3186], ["H", "4a", 0.1867, 0.5223, 0.2283]], "relaxed_in": "r²SCAN+rVV10", "starting_structure": "a measured one from the Crystallography Open Database"}, "ground_state": {"method": "r²SCAN+rVV10", "program": "dft", "energy_above_hull_meV_per_atom": 167, "band_gap_eV": 5.11, "magnetic_order": "none"}, "notes_on_the_results": {"notes": ["Spin–orbit coupling doesn't change the gap in r²SCAN on this structure, and so is taken not to change HSE06's."], "on_the_method": {"known_error": "In our tests on 19 crystals other than halides to which it gave over 6 eV, HSE06 missed the measured gap, mostly an edge of absorption, by 0.65 eV on average, and was usually too narrow."}}, "run_times": {"this_property": ["HSE06 single point with band energies (72 atoms, 8 k-points, bands at 6 k-points): 45 s on 32 vCPUs (AMD EPYC).", "r²SCAN single point, 2 runs (72 atoms): 9 s (16 k-points) and 27 s (60 k-points) on 16 vCPUs (AMD EPYC).", "r²SCAN single point with band energies, 3 runs (72 atoms, 16 k-points): from 17 s (bands at 7 k-points) to 43 s (bands at 26 k-points) on 16 vCPUs (AMD EPYC), summing to 1.7 min.", "r²SCAN+SOC single point with band energies (72 atoms, 16 k-points, with a search for the band edges over many further k-points): 5.4 min on 16 vCPUs (AMD EPYC).", "Together these used 2.4 vCPU-hours.", "Of these, the runs added for a study of the band edges with spin–orbit coupling (methods run: r²SCAN, r²SCAN+SOC) used 2.0 vCPU-hours.", "A calculation may also rest on runs that weren't added for it."]}}